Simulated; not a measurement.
{"material": "amorphous Si₇₄H₂₁C₅ at 2.117 g/cm³", "family": "covalent amorphous films", "design": {"base": "Si", "second": "H", "second_percent": 21, "third": "C", "third_percent": 5, "fourth": null, "fourth_percent": 0, "packing": 94}, "nominal_atomic_percent": {"C": 5.0, "H": 21.0, "Si": 74.0}, "method": "One cell of this glass, which learned potentials quenched from the melt and DFT then relaxed. One cell's values scatter about the glass's. Springs hindered gas molecules from forming while it was hot, and where there is Si they also hinder any O from bonding to C or H. The density is an input. So fast a quench leaves far more dangling bonds than a real film has, and the composition may really crystallise or unmix. VASP then calculated the cells in r²SCAN+rVV10 at one k-point, without spin. A cell counts as relaxed if no force is over 0.15 eV/Å. A learned potential proposes how the ions follow a strain or a field, and directions in which it slides are pinned. That can leave one cell's modulus a fifth too high. The moduli are Voigt's averages, an upper bound. Neighbours are counted within 0.4 Å of the sum of their covalent radii but not across four-membered rings, and their means are over the atoms other than hydrogen. The mean bond length averages each kind of bond's median, and leaves out bonds to hydrogen. The formation energy is from the elements' crystals and molecules, whose runs had their own cutoff and k-meshes, with no correction. The electrons' responses are plain r²SCAN's. The spectrum is of independent electrons on a finer mesh, with the empty bands raised by HSE06's shift. The index is at 633 nm, from ε∞ in a finite field, with that spectrum's dispersion. A defect's absorption can pull a cell's index below √ε∞.", "check_against_measurements": {"summary": "Against measurements on deposited films, at their measured densities, this method's mean error, and its root-mean-square error in a change, were: Young's modulus 15% high and 31% (9 cases, and 4 with no value); index 31% high and 76% (10 cases, and 7 with no value); dielectric constant κ 4% low and 23% (13 cases, and 1 with no value). Over amorphous materials of all sorts, they were 1% high and 2% for 50 bond lengths, and 1% high and 13% for 53 coordination numbers. The index did no better than predicting no change. No formation energy or thermal conductivity was compared.", "properties": {"Young's modulus": {"bar": "missed, with an error in a change of 31%, against a bar of 22% and 143% for predicting no change", "least_change_taken_as_resolved": "37%"}, "dielectric constant κ": {"bar": "missed, with an error in a change of 23%, against a bar of 15% and 40% for predicting no change", "least_change_taken_as_resolved": "27%"}, "mean bond length": {"bar": "missed, with an error in a change of 2.7% among films, against a bar of 2% and 22% for predicting no change", "least_change_taken_as_resolved": "4%"}, "mean coordination number": {"bar": "missed, with an error in a change of 13% (15% among films), against a bar of 10% and 69% for predicting no change", "least_change_taken_as_resolved": "17%"}}, "failed": {"refractive index": "an error in a change of 76%, against a bar of 3.5% and 18% for predicting no change"}}, "caution": "Some of these results are doubtful; see the notes after them.", "atoms_in_the_cell": {"C": 6, "H": 24, "Si": 85}, "density_g_per_cm3": 2.117, "youngs_modulus_gpa": 93.803, "mean_coordination": 3.978, "mean_bond_length_angstrom": 2.325, "formation_energy_ev_per_atom": 0.191, "pressure_gpa": 0.537, "bulk_modulus_gpa": 61.12, "shear_modulus_gpa": 37.696, "hse06_gap_between_levels_at_gamma_ev": 0.249, "failures": ["It gave no response to a field. Its gap in r²SCAN is under 0.25 eV, which is too narrow for a finite field."], "structure_from_the_learned_potential": {"cubic_cell_side_angstrom": 12.489, "positions_angstrom": {"C": [[7.551, 9.723, 11.408], [8.992, 6.734, 0.631], [9.87, 7.512, 12.132], [0.679, 11.364, 11.69], [6.677, 8.852, 12.3], [3.018, 6.25, 9.72]], "H": [[8.272, 10.109, 2.221], [7.037, 11.425, 1.14], [10.911, 7.217, 12.209], [12.373, 8.716, 11.661], [6.544, 9.321, 0.792], [7.874, 9.204, 10.505], [11.567, 10.284, 1.017], [3.148, 11.982, 9.774], [9.575, 7.356, 11.089], [9.029, 5.637, 9.487], [5.895, 8.766, 9.505], [4.327, 11.178, 12.046], [1.073, 11.036, 0.161], [7.008, 10.608, 11.078], [9.915, 11.742, 0.021], [1.284, 10.898, 10.909], [6.517, 12.15, 9.878], [6.269, 6.703, 1.276], [5.667, 8.77, 11.878], [9.837, 8.585, 12.327], [10.481, 10.191, 10.263], [12.149, 11.002, 11.591], [3.657, 8.869, 10.5], [8.441, 10.067, 11.932]], "Si": [[1.061, 1.759, 5.266], [6.861, 8.678, 4.644], [7.186, 7.078, 0.132], [6.834, 1.064, 3.339], [2.269, 10.639, 7.211], [10.754, 5.172, 5.388], [7.684, 1.521, 12.155], [11.91, 6.16, 8.491], [1.949, 2.571, 1.568], [8.509, 10.1, 3.698], [4.04, 5.287, 11.003], [1.492, 7.388, 6.141], [0.315, 5.52, 11.742], [11.686, 8.48, 7.87], [10.549, 10.341, 8.777], [11.116, 5.451, 3.152], [3.941, 3.058, 6.243], [11.545, 2.057, 12.191], [12.237, 9.905, 2.286], [6.008, 4.785, 8.809], [0.553, 1.143, 9.239], [3.471, 8.855, 2.787], [2.944, 5.448, 3.83], [8.761, 6.317, 6.095], [10.849, 1.597, 2.164], [10.863, 4.184, 11.395], [6.331, 5.009, 3.477], [1.322, 8.182, 1.904], [6.427, 0.295, 1.15], [2.497, 7.986, 10.195], [7.208, 0.981, 9.967], [7.845, 6.684, 3.954], [11.942, 0.186, 5.999], [3.534, 11.222, 2.644], [9.144, 4.804, 0.416], [1.198, 11.539, 3.221], [3.789, 6.493, 5.833], [2.535, 0.049, 8.522], [1.309, 5.372, 9.678], [5.488, 4.677, 5.613], [2.872, 1.502, 12.23], [4.394, 1.269, 7.664], [9.783, 0.719, 0.272], [7.62, 8.294, 6.858], [3.331, 1.606, 4.591], [4.208, 12.246, 0.597], [9.685, 3.062, 5.396], [0.886, 6.037, 2.831], [0.293, 5.429, 6.489], [5.488, 12.023, 6.485], [9.582, 7.04, 2.461], [8.87, 1.021, 8.308], [3.578, 2.986, 10.514], [7.084, 3.763, 12.469], [4.498, 8.596, 4.921], [8.536, 10.197, 7.704], [8.426, 12.276, 4.465], [4.236, 6.293, 8.239], [5.52, 2.478, 9.299], [0.724, 10.819, 5.437], [9.089, 3.2, 7.64], [0.815, 0.724, 11.472], [7.819, 12.116, 6.718], [1.488, 4.734, 1.034], [1.682, 3.561, 6.656], [3.581, 3.272, 3.018], [7.926, 3.231, 3.744], [10.572, 8.934, 3.621], [12.071, 8.749, 5.521], [3.67, 5.49, 0.757], [5.574, 8.301, 8.133], [7.385, 4.665, 6.999], [9.82, 3.672, 2.321], [1.662, 3.181, 8.99], [0.985, 7.791, 12.027], [1.481, 8.703, 8.179], [0.557, 1.352, 2.967], [4.462, 9.956, 6.829], [10.376, 0.993, 4.475], [4.894, 12.469, 4.242], [11.129, 0.125, 8.234], [4.515, 6.727, 2.506], [10.165, 4.716, 9.175], [5.337, 3.998, 1.604], [6.394, 5.454, 11.004]]}}, "structure_relaxed_by_dft": {"cubic_cell_side_angstrom": 12.489, "positions_angstrom": {"C": [[7.467, 9.768, 11.571], [8.999, 6.744, 0.571], [9.891, 7.496, 12.051], [0.7, 11.385, 11.704], [6.602, 8.809, 12.381], [3.034, 6.244, 9.638]], "H": [[8.321, 10.088, 2.212], [7.026, 11.393, 1.179], [10.936, 7.212, 12.154], [12.392, 8.75, 11.613], [6.459, 9.187, 0.917], [7.807, 9.331, 10.627], [11.514, 10.299, 0.998], [3.178, 11.993, 9.747], [9.608, 7.305, 11.007], [9.029, 5.644, 9.52], [5.919, 8.583, 9.557], [4.354, 11.19, 12.03], [1.071, 11.072, 0.194], [6.911, 10.673, 11.317], [9.957, 11.781, 12.417], [1.354, 10.942, 10.942], [6.485, 12.132, 9.884], [6.378, 6.453, 1.162], [5.591, 8.741, 11.952], [9.841, 8.577, 12.212], [10.478, 10.212, 10.325], [12.181, 10.994, 11.562], [3.677, 8.876, 10.453], [8.353, 10.076, 12.132]], "Si": [[1.082, 1.798, 5.21], [6.883, 8.703, 4.644], [7.191, 7.042, 0.066], [6.846, 0.978, 3.376], [2.286, 10.632, 7.202], [10.756, 5.165, 5.376], [7.693, 1.502, 12.156], [11.924, 6.175, 8.471], [1.974, 2.587, 1.538], [8.543, 10.084, 3.696], [4.041, 5.288, 10.958], [1.432, 7.438, 6.214], [0.352, 5.559, 11.725], [11.63, 8.515, 7.909], [10.476, 10.329, 8.834], [11.071, 5.427, 3.125], [4.106, 3.039, 6.156], [11.561, 2.1, 12.256], [12.193, 9.926, 2.265], [6.012, 4.77, 8.717], [0.563, 1.141, 9.206], [3.367, 8.913, 2.846], [2.924, 5.436, 3.858], [8.795, 6.373, 6.08], [10.748, 1.601, 2.224], [10.894, 4.226, 11.455], [6.011, 5.5, 3.359], [1.25, 8.178, 1.926], [6.448, 0.279, 1.166], [2.513, 7.986, 10.168], [7.201, 0.953, 9.97], [7.881, 6.71, 3.917], [12.006, 0.195, 6.021], [3.52, 11.249, 2.603], [9.119, 4.793, 0.436], [1.183, 11.557, 3.187], [3.58, 6.647, 5.78], [2.557, 0.064, 8.495], [1.318, 5.367, 9.646], [6.049, 4.145, 5.277], [2.89, 1.523, 12.197], [4.432, 1.266, 7.635], [9.791, 0.727, 0.293], [7.638, 8.341, 6.856], [3.345, 1.594, 4.556], [4.226, 12.272, 0.569], [9.735, 3.023, 5.474], [0.845, 6.005, 2.842], [0.308, 5.41, 6.469], [5.512, 11.993, 6.493], [9.593, 7.055, 2.405], [8.871, 1.027, 8.324], [3.607, 2.986, 10.478], [7.074, 3.745, 12.42], [4.508, 8.665, 4.93], [8.344, 10.232, 7.95], [8.476, 12.231, 4.491], [4.241, 6.258, 8.11], [5.545, 2.47, 9.266], [0.757, 10.828, 5.417], [9.163, 3.211, 7.705], [0.811, 0.75, 11.458], [7.837, 12.106, 6.742], [1.486, 4.741, 1.019], [1.801, 3.586, 6.598], [3.617, 3.262, 2.974], [7.824, 3.094, 3.996], [10.588, 8.92, 3.63], [12.053, 8.782, 5.555], [3.685, 5.443, 0.707], [5.603, 8.23, 8.144], [7.487, 4.683, 7.007], [9.666, 3.677, 2.395], [1.699, 3.174, 8.933], [1.0, 7.828, 12.016], [1.411, 8.749, 8.226], [0.541, 1.384, 2.917], [4.498, 9.937, 6.893], [10.389, 0.975, 4.55], [4.877, 12.422, 4.244], [11.11, 0.097, 8.243], [4.278, 6.828, 2.449], [10.198, 4.752, 9.218], [5.411, 4.028, 1.637], [6.394, 5.431, 10.915]]}}, "notes_on_the_results": {"known_limit": "A later test found that the cells of amorphous Si₇₄H₂₁C₅ at 2.117 g/cm³ (a packing of 94) have partly unmixed. On average, Si is 99% of the atoms in a cell's richer half and 53% in the other, where a random mix would give about 81% and 67%. The means over the cells may therefore depend on their size, and needn't be a uniform film's. "}, "run_times": ["melt and quenches on learned NEPs in LAMMPS, and an anneal on PET-MAD-S 1.6, 6 runs (113 to 115 atoms): 3,133 to 6,005 s each on 4 vCPUs (AMD EPYC, Intel Xeon).", "r²SCAN+rVV10 relaxation in VASP, 6 runs (113 to 115 atoms): 473 to 1,013 s each on 16 vCPUs (AMD EPYC, Intel Xeon).", "r²SCAN response to a field in VASP, 3 runs (113 to 115 atoms): 1,235 to 3,088 s each on 16 vCPUs (AMD EPYC, Intel Xeon).", "r²SCAN+rVV10 force constants in VASP, 3 runs (113 to 115 atoms): 813 to 899 s each on 16 vCPUs (AMD EPYC, Intel Xeon).", "r²SCAN+rVV10 elastic constants in VASP, 6 runs (113 to 115 atoms): 620 to 1,415 s each on 16 vCPUs (Intel Xeon).", "HSE06 levels in VASP, 4 runs (113 to 115 atoms): 132 to 867 s each on 16 vCPUs (AMD EPYC, Intel Xeon).", "r²SCAN optical spectrum in VASP, 4 runs (113 to 115 atoms): 540 to 844 s each on 16 vCPUs (AMD EPYC, Intel Xeon).", "r²SCAN response to a field in VASP, with no result: 46 s on 16 vCPUs (Intel Xeon)."]}